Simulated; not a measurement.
{"formula": "La2TcPt3Si4", "space_group": "P-4m2", "property": "electric field gradients and quadrupole couplings", "method": {"name": "r²SCAN", "program": "dft", "known_error": "These runs use's own PAW data, which differ from the ground state's."}, "notes": ["The gradients are for atoms at rest. Vzz is the tensor's principal value of largest size. A coupling is the size of eQVzz/h, for the isotope's tabulated quadrupole moment Q (Stone, IAEA, INDC(NDS)-0833, 2021). A site's number counts its element's sites in the structure's order.", "Spin–orbit coupling is left out, which can move the gradients at and beside Pt. In our tests it moved some heavy elements' by next to nothing, and Bi's in Bi₂Se₃ by over half."], "caution": "Some of these results are doubtful; see the notes after them.", "values": {"sites": {"La": {"Vzz_1e21_V_per_m2": 1.98, "asymmetry": 0.22, "isotope": "139La", "quadrupole_coupling_size_MHz": 9.86, "highest_NQR_line_MHz": 2.1}, "Tc": {"Vzz_1e21_V_per_m2": 4.13, "asymmetry": 0.0, "isotope": "99Tc", "quadrupole_coupling_size_MHz": 12.9, "highest_NQR_line_MHz": 2.15}, "Pt1": {"Vzz_1e21_V_per_m2": 20.2, "asymmetry": 0.0, "Vzz_axis": "along c"}, "Pt2": {"Vzz_1e21_V_per_m2": 2.59, "asymmetry": 0.55, "Vzz_axis": "at right angles to c"}, "Si1": {"Vzz_1e21_V_per_m2": -3.27, "asymmetry": 0.0}, "Si2": {"Vzz_1e21_V_per_m2": -3.22, "asymmetry": 0.0}, "Si3": {"Vzz_1e21_V_per_m2": -1.89, "asymmetry": 0.84}}}, "structure": {"cell": {"a": 4.269, "c": 9.957}, "sites": [["La", "2g", 0, 0.5, 0.256], ["Tc", "1a", 0, 0, 0], ["Pt", "1b", 0.5, 0.5, 0], ["Pt", "2g", 0, 0.5, 0.6215], ["Si", "1c", 0.5, 0.5, 0.5], ["Si", "1d", 0, 0, 0.5], ["Si", "2g", 0, 0.5, 0.8769]], "relaxed_in": "r²SCAN", "starting_structure": "a calculated one from the Alexandria database"}, "ground_state": {"method": "r²SCAN", "program": "dft", "energy_above_hull_meV_per_atom": 0, "magnetic_order": "none"}, "notes_on_the_results": {"notes": ["By Löwdin's projections in the DFT code, Pt1's d orbitals hold 8.92 electrons, and dxy + dx²−y² − (dxz + dyz)/2 − dz² is −0.12, with z along the axis of Vzz; Pt2's d orbitals hold 8.91 electrons, and dxy + dx²−y² − (dxz + dyz)/2 − dz² is +0.04, with z along the axis of Vzz. These counts move charge from anions to cations, so they compare only between sites with like neighbours, and to about 0.03 electron. A positive imbalance makes Vzz more positive, but uneven p orbitals, which aren't counted, often outweigh it.", "The gradient at Pt1 and Pt2 is what is left of large parts that cancel.", "At La, Tc, Si1, Si2 and Si3, a coarser mesh of k-points may change the gradient by up to a quarter, or by 0.04 × 10²¹ V/m² where it is small.", "We haven't compared a gradient at Pt1 and Pt2 with measurement, so the known error doesn't cover it.", "Where the asymmetry is near 1, Vzz's sign and axis say little."]}, "run_times": {"this_property": ["r²SCAN single point with electric field gradients (10 atoms, 2,250 k-points): 3.6 min on 4 vCPUs (Intel Xeon).", "r²SCAN single point with electric field gradients on a coarser k-mesh as a check (10 atoms, 1,024 k-points): 92 s on 4 vCPUs (Intel Xeon).", "r²SCAN single point (10 atoms, 486 k-points): 44 s on 4 vCPUs (Intel Xeon).", "Together these used 23 vCPU-minutes."]}}